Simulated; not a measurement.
{"formula": "Mg2Ir2AgZn5", "space_group": "P4/mbm", "property": "relaxed structure and formation energy", "method": {"name": "r²SCAN", "program": "dft", "known_error": "On alloys and other crystals with few anions or none in our tests, it missed measured formation enthalpies by 0.05 eV per atom and volumes by 1.5% on average. Its competing phases and elements may have used any of our builds. Put on one zero, their energies agreed within 0.13 meV per atom in nine of ten, but about one magnetic run in fifty ended in another state."}, "notes": ["A learned potential took the relaxation's first steps, and DFT finished it. No distortion of lower symmetry was looked for, except any that an order of spins or orbitals brings, so the crystal may be unstable against one.", "The values with spin–orbit coupling rest on a further run, with no atom moved. All the others leave it out.", "The hull is built from a list of measured and predicted phases of these elements, in the same method. Most of those were relaxed by a learned potential and then loosely by DFT, which in a few left the potential's cell as it was.", "In our tests the cohesive energies of 22 transition metals missed by 0.4 eV per atom on average, and a compound carries its elements' errors in proportion.", "The states at the Fermi level are averaged over about 0.1 eV.", "A label such as Zn1 counts that element's sites, in the structure's order.", "The formation energy is relative to hcp Mg, fcc Ir, fcc Ag and hcp Zn.", "Our list of phases has no other structure of this formula, so none was compared."], "structure": {"cell": {"a": 8.975, "c": 3.992}, "sites": [["Mg", "4g", 0.1702, 0.6702, 0], ["Ir", "4g", 0.3755, 0.8755, 0], ["Ag", "2a", 0, 0, 0], ["Zn", "2c", 0, 0.5, 0.5], ["Zn", "8j", 0.0736, 0.2034, 0.5]], "relaxed_in": "r²SCAN", "before_relaxation": {"source": "a calculated one from the Alexandria database", "space_group": "P4/mbm", "cell": {"a": 9.082, "c": 4.035}, "sites": [["Mg", "4g", 0.1703, 0.6703, 0], ["Ir", "4g", 0.3752, 0.8752, 0], ["Ag", "2a", 0, 0, 0], ["Zn", "2c", 0, 0.5, 0.5], ["Zn", "8j", 0.0728, 0.2032, 0.5]]}}, "values": {"formation_energy_eV_per_atom": -0.233, "energy_above_hull_meV_per_atom": 90, "cohesive_energy_eV_per_atom": 3.02, "band_gap_eV": 0.0, "states_at_fermi_level_per_eV_per_atom": 0.22, "unenhanced_sommerfeld_coefficient_mJ_per_K2_per_mol_of_atoms": 0.51, "density_g_per_cm3": 8.96, "volume_Å3_per_atom": 16.08, "magnetic_order": "none", "formation_energy_with_spin_orbit_eV_per_atom": -0.224, "band_gap_with_spin_orbit_eV": 0.0, "states_at_fermi_level_with_spin_orbit_per_eV_per_atom": 0.22, "dimensions_of_bonding": 3, "is_polar": false, "nearest_neighbours_Å": {"Ir–Zn": 2.55, "Mg–Ir": 2.61, "Ag–Zn": 2.78}, "neighbours": {"Mg": "3 Ir (1 at 2.61 and 2 at 2.68 Å), 10 Zn (2 at 2.94, 4 at 3.06 and 4 at 3.17 Å) and 2 Ag at 3.33 Å", "Ir": "6 Zn (2 at 2.55 and 4 at 2.56 Å) and 3 Mg (1 at 2.61 and 2 at 2.68 Å)", "Ag": "8 Zn at 2.78 Å and 4 Mg at 3.33 Å", "Zn1": "4 Ir at 2.55 Å, 4 Zn at 2.74 Å and 4 Mg at 2.94 Å", "Zn2": "2 Ir at 2.56 Å, 4 Zn (1 at 2.74, 2 at 2.75 and 1 at 2.83 Å), 2 Ag at 2.78 Å and 4 Mg (2 at 3.06 and 2 at 3.17 Å)"}, "shortest_distances_of_other_pairs_Å": {"Ir–Ir": 3.16, "Ir–Ag": 3.55, "Mg–Mg": 3.99, "Ag–Ag": 3.99}, "lowest_mixture_of_other_formulas": [{"formula": "Mg2IrZn3", "space_group": "R-3m", "share_of_atoms": 0.554, "formation_energy_eV_per_atom": -0.386, "structure_is_from": "Alexandria"}, {"formula": "Ir4Zn9", "space_group": "I4/mmm", "share_of_atoms": 0.3, "formation_energy_eV_per_atom": -0.305, "structure_is_from": "our own calculations"}, {"formula": "Ag", "share_of_atoms": 0.1}, {"formula": "MgIrZn", "space_group": "Imma", "share_of_atoms": 0.046, "formation_energy_eV_per_atom": -0.384, "structure_is_by_analogy": true}], "energy_above_that_mixture_meV_per_atom": 90}, "notes_on_the_results": {"notes": ["No lower state came from starting with parallel or opposed spins.", "Its electrons could fill whole bands, but these overlap the next by at least 1.94 eV."]}, "run_times": {"relaxation_and_ground_state": ["The learned potential PET-MAD, first guess at the structure, which DFT may not use (20 atoms): 11 s on 4 vCPUs (AMD EPYC).", "r²SCAN single point, 5 runs (20 atoms): from 25 s (108 k-points, light settings) to 55 s (108 k-points, spin-polarised, light settings) on 4 vCPUs (Intel Xeon), summing to 3.6 min.", "r²SCAN single point, 6 runs: from 22 s to 59 s (both of those: 40 atoms, 54 k-points, spin-polarised, light settings) on 16 vCPUs (Intel Xeon), summing to 3.6 min.", "r²SCAN relaxation, 2 runs (20 atoms): 20 s (126 k-points, 4 steps) and 35 s (256 k-points, 5 steps) on 16 vCPUs (Intel Xeon).", "r²SCAN single point with band energies (20 atoms, 126 k-points, bands at 93 k-points): 28 s on 16 vCPUs (Intel Xeon).", "r²SCAN single point with density of states (20 atoms, 64 k-points, 512-point k-mesh for the density of states): 23 s on 16 vCPUs (Intel Xeon).", "r²SCAN+SOC single point with density of states (20 atoms, 64 k-points, 512-point k-mesh for the density of states): 57 s on 16 vCPUs (Intel Xeon).", "Together these used 1.9 vCPU-hours."]}}